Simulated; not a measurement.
{"formula": "Ti3Ta2Rh", "space_group": "Cmmm", "property": "magnetic ground state among collinear orders", "method": {"name": "r²SCAN", "program": "dft", "known_error": "On metals with no moment on V to Ni or in an f shell in our tests, it told rightly whether a magnet has a net moment or is an antiferromagnet in 4 of 7, gave moments to 7 of 18 that have no magnetic order, and made weak magnets' moments several times too large. Its competing phases and elements may have used any of our builds. Put on one zero, their energies agreed within 0.13 meV per atom in nine of ten, but about one magnetic run in fifty ended in another state."}, "notes": ["The moments are spins alone, and a site's is that within a sphere whose radius is about 0.4 of its atom's shortest bond.", "A label such as Ti1 counts that element's sites, in the structure's order.", "The values with spin–orbit coupling rest on a further run, with no atom moved and the spins started along c. All the others leave it out."], "caution": "Some of these results are doubtful; see the notes after them.", "structure": {"cell": {"a": 4.474, "b": 13.313, "c": 6.603}, "sites": [["Ti", "4k", 0, 0, 0.2669], ["Ti", "8n", 0, 0.3297, 0.2661], ["Ta", "2b", 0.5, 0, 0], ["Ta", "2c", 0.5, 0, 0.5], ["Ta", "4i", 0, 0.1671, 0], ["Rh", "4j", 0, 0.1678, 0.5]], "relaxed_in": "r²SCAN", "starting_structure": "a calculated one from the Alexandria database"}, "values": {"magnetic_order": "antiferromagnetic", "kind_of_order_is_decided_in_this_method": false, "net_moment_μB_per_formula_unit": 0.0, "site_moments_μB": {"Ti1": [0.14, -0.14], "Ta2": [0.23, -0.23]}, "with_spin_orbit": {"sizes_of_spin_moments_μB": {"Ta": {"from": 0.0, "to": 0.22}}}, "without_it_on_the_same_k_points": {"sizes_of_spin_moments_μB": {"Ta": {"from": 0.0, "to": 0.24}}}, "list_of_orders": [{"order": "spins opposed in none of the Ta2–Ta2 pairs at 6.62 Å and all at 7.02 Å", "energy_meV_per_magnetic_atom": -0.4}, {"order": "the ground state's order (spins opposed in all of the Ta2–Ta2 pairs at 6.62 Å and none at 7.02 Å)", "energy_meV_per_magnetic_atom": -0.3}, {"order": "parallel spins (0.1 μB on Ta)", "energy_meV_per_magnetic_atom": 0}, {"order": "no moments", "energy_meV_per_magnetic_atom": 0.8}]}, "ground_state": {"method": "r²SCAN", "program": "dft", "energy_above_hull_meV_per_atom": 95}, "notes_on_the_results": {"notes": ["By their coarse meshes of k-points, the list's energies can be several meV off.", "The magnetic order is undecided, since the lowest states are too close to rank with confidence. The values are for one of them. Spins are parallel out to 3.08 Å, and opposed in all of the Ti1–Ti1 pairs at 3.52 Å and in none of the Ta2–Ta2 pairs at 4.47 Å. The spins form (001) layers 1.5 to 3.5 Å apart, three up and three down. DFT often gives a metal weak moments that the real one lacks, so this one's may not be real.", "This is the lowest state found from 14 collinear starts. The list's distances and energies, per magnetic atom, are from rougher runs with fewer k-points, on the structure relaxed from parallel spins. With the two compared states relaxed and with the full k-points, this state lies 1.7 meV per magnetic atom below parallel spins. The order that is lowest in the list ends 1.5 meV per magnetic atom above this one. The atoms that count as magnetic here are 1/3 of the Ti and 1/4 of the Ta."]}}